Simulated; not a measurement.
{"formula": "Sn(PO4)F", "space_group": "Pnma", "property": "relaxed structure and formation energy", "method": {"name": "r²SCAN", "program": "dft", "known_error": "On oxides and halides in our tests, it missed measured formation enthalpies by 0.07 eV per atom and volumes by 1% on average. Its competing phases and elements may have used any of our builds. Put on one zero, their energies agreed within 0.13 meV per atom in nine of ten, but about one magnetic run in fifty ended in another state."}, "notes": ["A learned potential took the relaxation's first steps, and DFT finished it. No distortion of lower symmetry was looked for, except any that an order of spins or orbitals brings, so the crystal may be unstable against one.", "The values with spin–orbit coupling rest on a further run, with no atom moved. All the others leave it out.", "The hull is built from a list of measured and predicted phases of these elements, in the same method. Most of those were relaxed by a learned potential and then loosely by DFT, which in a few left the potential's cell as it was.", "A label such as O1 counts that element's sites, in the structure's order.", "Our list of phases has no other structure of this formula, so none was compared.", "The relaxed crystal is itself among the listed phases, one from the Materials Project.", "The gap in r²SCAN is typically 20 to 30% too narrow, by our tests."], "values": {"formation_energy_eV_per_atom": -2.291, "energy_above_hull_meV_per_atom": 0, "cohesive_energy_eV_per_atom": 4.99, "band_gap_eV": 3.78, "gap_is_direct": false, "least_direct_gap_eV": 3.81, "density_g_per_cm3": 4.31, "volume_Å3_per_atom": 12.82, "magnetic_order": "none", "formation_energy_with_spin_orbit_eV_per_atom": -2.287, "band_gap_with_spin_orbit_eV": 3.79, "least_direct_gap_with_spin_orbit_eV": 3.81, "dimensions_of_bonding": 3, "is_polar": false, "nearest_neighbours_Å": {"P–O": 1.53, "Sn–O": 1.99, "Sn–F": 2.05}, "neighbours": {"Sn": "4 O (3 at 1.99 and 1 at 2.01 Å) and 2 F at 2.05 and 2.06 Å [SnO₄F₂ octahedron]", "P": "4 O (3 at 1.53 and 1 at 1.54 Å)", "O1": "1 P at 1.54 Å and 1 Sn at 2.01 Å (P–O–Sn 143°)", "O2": "1 P at 1.53 Å and 1 Sn at 1.99 Å (P–O–Sn 144°)", "O3": "1 P at 1.53 Å and 1 Sn at 1.99 Å (P–O–Sn 140°)", "F": "2 Sn at 2.05 and 2.06 Å (140° apart)"}, "shortest_distances_of_other_pairs_Å": {"Sn–Sn": 3.87}, "lowest_mixture_of_other_formulas": [{"formula": "SnP2O6F2", "space_group": "P-3", "share_of_atoms": 0.786, "formation_energy_eV_per_atom": -2.4, "structure_is_from": "OQMD"}, {"formula": "SnO2", "space_group": "P4_2/mnm", "share_of_atoms": 0.214, "formation_energy_eV_per_atom": -1.869, "structure_is_from": "the Materials Project"}], "energy_above_that_mixture_meV_per_atom": -5}, "structure": {"cell": {"a": 7.731, "b": 6.4, "c": 7.254}, "sites": [["Sn", "4c", 0.1264, 0.25, 0.248], ["P", "4c", 0.3732, 0.25, 0.6285], ["O", "4c", 0.0399, 0.25, 0.9872], ["O", "4c", 0.2111, 0.25, 0.5077], ["O", "8d", 0.1284, 0.5607, 0.2575], ["F", "4c", 0.3775, 0.25, 0.1536]], "relaxed_in": "r²SCAN", "before_relaxation": {"source": "a calculated one from the Materials Project", "space_group": "Pnma", "cell": {"a": 7.735, "b": 6.4, "c": 7.29}, "sites": [["Sn", "4c", 0.1277, 0.25, 0.2459], ["P", "4c", 0.3719, 0.25, 0.6265], ["O", "4c", 0.0388, 0.25, 0.9872], ["O", "4c", 0.2116, 0.25, 0.5046], ["O", "8d", 0.1309, 0.5609, 0.2539], ["F", "4c", 0.3795, 0.25, 0.1531]]}}, "notes_on_the_results": {"notes": ["Through its 4 O and 2 F, Sn shares corners with 2 Sn (Sn–F–Sn 140°) and 4 P. Through its 4 O, P shares corners with 4 Sn.", "The formation energy is relative to grey Sn, black P (measured enthalpies usually start from red P or else from white P, which lies higher), O₂ molecules and F₂ molecules.", "No moments survive from a start with parallel spins.", "The band gap is indirect, from the zone-boundary point k = (0, 0, 0.5) to Γ. The least direct gap lies at Γ. Here k is in the reciprocal axes of the conventional cell."]}, "run_times": {"relaxation_and_ground_state": ["The learned potential PET-MAD, first guess at the structure, which DFT may not use (28 atoms): 18 s on 4 vCPUs (AMD EPYC).", "r²SCAN single point, 2 runs (28 atoms): 6 s (3×3×3 k-mesh) and 15 s (36 k-points, spin-polarised) on 4 vCPUs.", "r²SCAN single point (28 atoms, 120 k-points): 7 s on 16 vCPUs (AMD EPYC).", "r²SCAN relaxation (28 atoms, 36 k-points, 5 steps): 12 s on 16 vCPUs (Intel Xeon).", "r²SCAN single point with band energies, 2 runs (28 atoms, 36 k-points): 31 s (bands at 56 k-points) and 54 s (bands at 8 k-points) on 4 vCPUs (AMD EPYC).", "r²SCAN+SOC single point with band energies (28 atoms, 3×3×3 k-mesh, bands at 13 k-points): 4 s on one H100 GPU.", "Together these used 13 vCPU-minutes and 4 s of an H100."]}}